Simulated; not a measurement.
{"formula": "Ho7Rh3", "space_group": "P6_3mc", "property": "orbital make-up of the electronic states", "method": {"name": "r²SCAN, with Löwdin's projections of the states", "program": "our DFT code", "known_error": "In our tests on 61 crystals, our DFT code and VASP agreed within 0.05 eV on a centre and 1 point on a share nine times in ten, but another choice of orbitals often changes a share by 10 to 60% of itself, and typically moves a centre by 0.1 eV, or by 0.3 for an early metal's d and 0.7 for a metal's p."}, "notes": ["Our DFT code projects the states on free atoms' orbitals, made orthogonal by Löwdin's method, and our own script averages over energy, so counts and shares are approximate.", "A shell's centre is the mean energy of the middle 80% of its filled states, over all its element's atoms, and its marks are the means around their 10% and 90% points. Its count includes its share of the bonds, so a formally empty shell has one too.", "Energies are from the Fermi level, and states are counted down to −12 eV, or −17 for Ho 5d. A shell may have gaps between its marks, so its centre is a mean and needn't be a level. Weight in a distant band can pull a mark far out, and the centre too.", "Densities of states are of both spins, and are converged to about 5%, except beside narrow peaks and in dips. Those at the Fermi level are averaged over about 0.1 eV, so beside a steep edge they take in its tail.", "The rest of the states lies in shells that aren't named, such as most elements' outer s, or in no orbital, as between the atoms. Most metals' empty p shells aren't projected on, so their neighbours' counts and shares take in part of that weight.", "The d shell of Ho is wide enough to take in part of the neighbours' states, so its weight in the filled states and at the Fermi level can be too high.", "The remaining notes are on the crystal's structure and ground state.", "Ho is calculated as trivalent, with its 4f electrons held in the core, so their moment and levels are left out. Its PAW file is pslibrary's, regenerated with an added f projector that was set by agreement with VASP."], "structure": {"cell": {"a": 9.69, "c": 6.126}, "sites": [["Ho", "2b", "1/3", "2/3", 0], ["Ho", "6c", 0.1237, 0.8763, 0.2057], ["Ho", "6c", 0.4586, 0.5414, 0.5165], ["Rh", "6c", 0.1898, 0.8102, 0.7797]], "relaxed_in": "r²SCAN", "starting_structure": "a calculated one from the Materials Project"}, "values": {"filled_shells": {"Ho 5d": {"electrons_per_atom": 2.0, "centre_eV": -1.96, "lower_mark_eV": -3.5, "upper_mark_eV": -0.3}, "Rh 4d": {"electrons_per_atom": 8.4, "centre_eV": -2.83, "lower_mark_eV": -3.5, "upper_mark_eV": -2.0}}, "states_at_the_fermi_level_per_eV_per_atom": 0.55, "mean_states_per_eV_per_atom_in_ranges_from_the_fermi_level": {"−1.5 to 0 eV": 0.54, "−0.3 to 0 eV": 0.65, "0 to 0.3 eV": 1.18, "0 to 1.5 eV": 1.12}, "shares_at_the_fermi_level_percent": {"Ho 5d": 80, "Rh 4d": 8, "the rest": 12}, "states_at_the_fermi_level_per_eV_per_atom_of_its_element": {"Ho 5d": 0.63, "Rh 4d": 0.15}}, "ground_state": {"method": "r²SCAN", "program": "our DFT code", "energy_above_hull_meV_per_atom": 4, "magnetic_order_without_4f_moments": "none"}, "notes_on_the_results": {"notes": ["Within 1.5 eV of the Fermi level the density of states, per eV and atom and averaged over about 0.1 eV, is highest (1.69) at +0.30 eV. It stays above half of that from +0.08 to +1.38 eV. Within 1.5 eV of the Fermi level it is lowest (0.41) at −1.30 eV."]}, "run_times": {"this_property": ["Our DFT code, r²SCAN single point with density of states (20 atoms, 150 k-points, 704-point k-mesh for the density of states): 1.8 min on 16 vCPUs (AMD EPYC)."]}}